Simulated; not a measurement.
{"formula": "Sr3YNi2O8", "space_group": "Amm2", "property": "plasma frequency and Fermi velocity", "method": {"name": "r²SCAN+U (U = 2.4 eV on Ni)", "program": "The DFT code and BoltzTraP2 26.3.1", "known_error": "In our tests on 28 metals, its plasma frequencies missed the measured ones by 13% in the median and were mostly too high, most of all in the magnets Fe and FeSn, at 1.7 and 2.6 times the measured."}, "notes": ["BoltzTraP2 interpolated the bands from 522 irreducible k-points. The sums over the Fermi surface are at 300 K, without spin–orbit coupling. The plasma frequency is Drude's, unscreened. All electrons are taken to have one mean free path λ, which isn't calculated. Correlations that make electrons heavier are left out.", "These figures depend on the U, and this method can leave a real Mott insulator metallic.", "These are the figures of the magnetic order that is given, and can change much with that order.", "The remaining notes are on the crystal's structure and ground state.", "r²SCAN+U can choose the wrong magnetic order, or give one to a crystal that really has none."], "caution": "The crystal's structure or ground state is in some doubt; see the notes after the results.", "values": {"plasma_frequency_eV": 2.35, "rms_fermi_velocity_1e5_m_per_s": 6.16, "resistivity_times_mean_free_path_1e-16_ohm_m2": 57.0, "lowest_plasma_frequency_eV": 0.51, "highest_plasma_frequency_eV": 2.94, "resistivity_times_mean_free_path_along_best_axis_1e-16_ohm_m2": 36.5, "resistivity_times_mean_free_path_along_worst_axis_1e-16_ohm_m2": 686, "spin_polarisation_of_current_percent": 100}, "structure": {"cell": {"a": 5.362, "b": 5.36, "c": 12.085}, "sites": [["Sr", "2a", 0, 0, 0], ["Sr", "2a", 0, 0, 0.2842], ["Sr", "2b", 0.5, 0, 0.4955], ["Y", "2b", 0.5, 0, 0.7731], ["Ni", "2a", 0, 0, 0.6404], ["Ni", "2b", 0.5, 0, 0.1372], ["O", "2a", 0, 0, 0.4842], ["O", "2a", 0, 0, 0.7999], ["O", "2b", 0.5, 0, 0.2958], ["O", "2b", 0.5, 0, 0.9656], ["O", "8f", 0.2596, 0.2401, 0.6472]], "relaxed_in": "r²SCAN+U (U = 2.4 eV on Ni)", "starting_structure": "a guess, made by putting other elements into another crystal's structure, and relaxing or resizing it with learned potentials"}, "ground_state": {"method": "r²SCAN+U", "program": "dft", "energy_above_hull_meV_per_atom": 31, "magnetic_order": "ferromagnetic", "kind_of_order_is_decided_in_this_method": false}, "notes_on_the_results": {"notes": ["The plasma frequency is 2.94 eV along b, 2.75 along a and 0.51 along c, with a root mean square of 2.35.", "The resistivity times λ is 36.5 × 10⁻¹⁶ Ω m² along b, 42.0 along a and 686 along c, with a harmonic mean of 57.0.", "The mean plasma frequency is 2.35 eV for the majority spin and 0.00 eV for the minority spin, which add in squares. In these sums the two spins have 0.07 and 0.00 states per eV and atom. With one relaxation time, the current's spin polarisation is 100%, in favour of the majority spin.", "The remaining notes are on the crystal's structure and ground state.", "The magnetic order is undecided, since the lowest states are too close to rank with confidence.", "The crystal comes out as a metal with its U, which suits insulators: a U favours moments, and an order of charges or orbitals that would open a gap can be missed."]}, "run_times": {"this_property": ["r²SCAN+U single point with band energies, 5 runs (14 atoms, 480 k-points, spin-polarised): from 37 s (bands at 80 k-points) to 68 s (bands at 320 k-points) on 16 vCPUs (AMD EPYC), summing to 4.7 min.", "BoltzTraP2, band interpolation and Boltzmann transport, 3 runs (14 atoms, 4 bands): from 4 s (80 irreducible k-points) to 4 s (522 irreducible k-points) on 4 vCPUs (AMD EPYC), summing to 12 s.", "Together these used 76 vCPU-minutes."]}}